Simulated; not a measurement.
{"property": "migration barrier of a dopant or an impurity", "host": "TiSi2", "host_structure": "C54", "guest": "Ge", "defect": "Ge on a site of Si, paired with a vacancy of Si", "definition": "The highest point of the lowest path that was found on which the guest can travel without end in at least one direction, counted from the defect's lowest form (a form is a relaxed local minimum). As for diffusion in equilibrium, the path needn't pass through that form, though a guest that starts there has to get out of it first. Only paths on which the vacancy stays within 4.7 Å of the guest's site count, so the path has any way that the vacancy needs round the guest as well as their exchange. At most one host atom may be on a site of another element, and it has to stay near the guest. It leaves out the energy to form the vacancy.", "method": "Plane-wave PAW DFT in our DFT code, on the host's r²SCAN lattice, with the supercell fixed and all atoms free. Forms were relaxed from many starts and joined by climbing-image elastic bands, in r²SCAN at 420 eV, in 96 sites with 2×2×2 k-points. In all it took 20 relaxations and 39 bands in r²SCAN. r²SCAN's barrier is from single points on the deciding structures, at 520 eV with 4×4×4 k-points. It has no spin polarisation. There is no zero-point, thermal, spin–orbit or added dispersion term.", "known_errors": "r²SCAN missed 10 measured activation energies of solutes in Cu and Al by 0.23 eV on average (at worst 0.56 too low). No other host was checked. The search can miss a lower form or path. A second one, with other random starts and twice the effort, moved 3 of 97 barriers by over 0.1 eV. VASP, on the same structures, came within 0.02 eV of 18 r²SCAN barriers of closed-shell defects in hosts with a gap, on average, and 0.11 at worst.", "migration_barrier_eV": {"r2SCAN": 0.79}, "r2SCAN_barrier_is_for_travel": "along [3 -1 0]", "highest_hop_in_which_the_guest_moves": {"top_over_the_lowest_form_eV": {"r2SCAN": 0.59}, "top_over_its_own_lower_end_in_r2SCAN_as_relaxed_eV": 0.57}, "directions": {"about": "These are r²SCAN's as relaxed, and those by extent count from form A. Directions and planes are in the conventional cell, and stand for their equivalents, which together may span more dimensions than one path does. All but the lowest had a lighter search, and so are upper bounds.", "r2SCAN_barriers_by_extent_of_travel_eV": {"along [3 -1 0]": 0.78, "in all three dimensions": 0.85}}, "path": {"about": "Structures and energies here are r²SCAN's as relaxed, before the final single points, and energies count from form A. A letter stands for all of a form's copies by symmetry, and a hop may be taken either way. Up to five of the lowest forms are listed, with those on the path. Other atoms than those named may lie well off their sites.", "forms": {"A": {"r2SCAN_energy_eV": 0.0, "is": "Ge on a site of Si, with a site of Si empty 2.5 Å from its own. Nearest to the guest are 5 Ti at 2.56 to 2.81 Å, 4 Si at 2.57 to 2.84 Å and 2 Si at 3.12 to 3.13 Å."}, "B": {"r2SCAN_energy_eV": 0.03, "is": "Ge on a site of Si, with a site of Si empty 2.8 Å from its own. Nearest to the guest are 4 Si at 2.52 to 2.87 Å, 5 Ti at 2.53 to 2.86 Å and 1 Si at 3.10 Å."}, "C": {"r2SCAN_energy_eV": 0.06, "is": "Ge on a site of Si, with a site of Si empty 2.7 Å from its own. Nearest to the guest are 2 Si at 2.52 Å, 5 Ti at 2.59 to 2.90 Å, 2 Si at 2.87 to 2.88 Å and 2 Si at 3.15 Å."}, "D": {"r2SCAN_energy_eV": 0.12, "is": "Ge on a site of Si, with a site of Si empty 4.7 Å from its own. Nearest to the guest are 5 Ti at 2.55 to 2.79 Å, 5 Si at 2.59 to 2.83 Å and 1 Si at 3.17 Å."}, "E": {"r2SCAN_energy_eV": 0.14, "is": "Ge on a site of Si, with a site of Si empty 4.7 Å from its own. Nearest to the guest are 5 Ti at 2.55 to 2.79 Å, 5 Si at 2.57 to 2.82 Å and at least 2 Si at 3.18 to 3.19 Å."}, "F": {"r2SCAN_energy_eV": 0.14, "is": "Ge on a site of Si, with a site of Si empty 4.2 Å from its own. Nearest to the guest are 5 Ti at 2.55 to 2.77 Å, 5 Si at 2.57 to 2.83 Å and 1 Si at 3.19 Å."}, "G": {"r2SCAN_energy_eV": 0.15, "is": "Ge on a site of Si, with a site of Si empty 3.2 Å from its own. Nearest to the guest are 5 Si at 2.54 to 2.85 Å and 5 Ti at 2.55 to 2.82 Å."}}, "hops": [{"hop": 1, "between": ["A", "A"], "largest_moves": "Ge by 2.4 Å", "r2SCAN_energies_along_it_eV": [0.0, 0.17, 0.48, 0.57, 0.48, 0.17, 0.0]}, {"hop": 2, "between": ["A", "G"], "largest_moves": "Si by 2.7 Å", "r2SCAN_energies_along_it_eV": [0.0, 0.23, 0.47, 0.62, 0.68, 0.61, 0.35, 0.15]}, {"hop": 3, "between": ["G", "F"], "largest_moves": "Si by 2.6 Å", "r2SCAN_energies_along_it_eV": [0.15, 0.29, 0.47, 0.53, 0.52, 0.49, 0.31, 0.14]}, {"hop": 4, "between": ["F", "E"], "largest_moves": "Si by 2.6 Å", "r2SCAN_energies_along_it_eV": [0.14, 0.3, 0.38, 0.39, 0.38, 0.27, 0.14]}, {"hop": 5, "between": ["B", "E"], "largest_moves": "Si by 2.5 Å", "r2SCAN_energies_along_it_eV": [0.03, 0.25, 0.65, 0.78, 0.64, 0.36, 0.14], "is_the_highest": true}, {"hop": 6, "between": ["B", "B"], "largest_moves": "Ge by 2.5 Å", "r2SCAN_energies_along_it_eV": [0.03, 0.16, 0.33, 0.35, 0.34, 0.28, 0.14, 0.03]}], "a_sequence_of_hops_that_repeats": [1, 2, 3, 4, 5, 6, 5, 4, 3, 2], "at_the_highest_saddle": "Nearest to the guest are 4 Si at 2.53 to 2.84 Å and 5 Ti at 2.53 to 2.80 Å."}, "r2SCAN_as_relaxed_by_sites_in_the_supercell_eV": {"96": 0.78}, "structures": {"about": "The cells are the host's r²SCAN ones. The atoms are those within 4.5 Å of the guest, in Å from it, as r²SCAN relaxed them. The saddle needn't lie beside the lowest form.", "space_group": "Fddd (70)", "conventional_cell_ang": [[4.78, 0.0, 0.0], [0.0, 8.231, 0.0], [0.0, 0.0, 8.519]], "supercell_ang": [[0.0, 8.231, -8.519], [0.0, -8.231, -8.519], [-9.56, 8.231, 0.0]], "lowest_form": ["Ge 0.00 0.00 0.00", "Ti 1.26 -0.74 -2.11", "Si 1.23 0.61 2.18", "Ti -1.17 -0.74 2.19", "Si 0.01 2.69 0.03", "Ti -2.36 1.32 0.04", "Si -2.36 -1.43 0.02", "Ti 2.44 1.34 0.04", "Ti 0.03 -2.81 0.03", "Si 2.44 -1.46 0.03", "Si 1.17 2.01 -2.08", "Si -1.17 -2.02 -2.09", "Si -1.17 2.05 2.18", "Si 1.23 -2.07 2.16", "Ti -1.16 3.40 -2.09", "Ti 1.22 3.38 2.16", "Si -3.55 0.61 2.16", "Ti -3.57 -0.73 -2.09", "Si 3.62 0.61 -2.09", "Si 1.22 -3.50 -2.10", "Ti 3.62 -0.74 2.17", "Si -1.16 -3.51 2.17", "Ti 0.02 1.31 -4.21", "Si 0.00 -1.41 -4.20"], "highest_saddle": ["Ge 0.00 0.00 0.00", "Si 1.19 0.64 2.14", "Ti 1.07 -0.62 -2.22", "Ti -1.26 -0.67 2.14", "Si -1.30 0.70 -2.16", "Ti 2.35 1.38 -0.01", "Ti -0.07 -2.75 0.02", "Si -0.05 2.76 0.00", "Ti -2.44 1.38 0.00", "Si -2.47 -1.41 0.01", "Si 1.13 -2.01 2.17", "Si -1.26 -2.01 -2.13", "Si 1.14 2.12 -2.14", "Si -1.24 2.11 2.13", "Si 2.93 -1.68 -1.04", "Si 1.17 -3.39 -2.10", "Ti 3.51 -0.71 2.11", "Si 3.50 0.62 -2.16", "Ti 1.15 3.44 2.13", "Si -1.25 -3.44 2.14", "Ti -1.26 3.46 -2.13", "Si -3.64 0.68 2.13", "Ti -3.65 -0.67 -2.13", "Ti -0.04 1.38 4.26", "Si -0.04 -1.39 4.26", "Ti -0.06 1.38 -4.26"]}, "warnings_in_any_run_including_those_set_aside": {"cutoff_below_recommended": "The cutoff of 420 eV is below the recommended 500 eV."}, "run_times": ["a stretch of the search, which is many r²SCAN relaxations and elastic bands, in our DFT code, 3 runs (95 atoms): 488 to 6,277 s each on 16 vCPUs (AMD EPYC).", "r²SCAN single point, at the higher cutoff and on the finer mesh, in our DFT code, 8 runs (95 atoms): 133 to 204 s each on 16 vCPUs (AMD EPYC)."]}